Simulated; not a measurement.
{"formula": "FeMo6Se8", "space_group": "P1", "property": "Bader charges", "method": {"name": "r²SCAN, with Bader's analysis of the density", "program": "our DFT code", "known_error": "In our tests on over 100 crystals, our DFT code's and VASP's mean charges of an element differed by 0.01 e in the median, and by about 0.3 e at most, in perchlorates, where our DFT code's match a calculation with all the electrons."}, "notes": ["Sites are numbered by element in the order of the structure's list, and are given only where an element's atoms differ by 0.05 e or more.", "A Bader charge is not an oxidation state: in a salt it's usually smaller, and in an alloy it also counts how the atoms share the space.", "Our own script averages the atoms' charges, and gives any maximum of the density on a bond between two like atoms of a non-metal or metalloid to those atoms.", "The remaining notes are on the crystal's structure and ground state.", "r²SCAN's large moments can open a gap in a chalcogenide or pnictide of Fe, Co or Ni that is really a metal, as FeSe is, though a real gap may also be over twice as wide.", "r²SCAN can choose the wrong magnetic order, or give one to a crystal that really has none.", "r²SCAN puts the magnetic metals Cr, Fe and Co too low in energy beside many of their compounds, so this crystal's energy above the hull may be too high."], "caution": "The crystal's structure or ground state is in some doubt; see the notes after the results.", "values": {"mean_charges_e": {"Fe": 0.85, "Mo": 0.82, "Se": -0.72}, "charges_of_unlike_sites_e": {"Mo1": 0.74, "Mo2": 0.84, "Mo3": 0.83, "Mo4": 0.84, "Mo5": 0.85, "Mo6": 0.83, "Se1": -0.65, "Se2": -0.71, "Se3": -0.72, "Se4": -0.72, "Se5": -0.73, "Se6": -0.62, "Se7": -0.81, "Se8": -0.81}, "mean_basin_volumes_Å3": {"Fe": 12.9, "Mo": 14.0, "Se": 27.8}}, "structure": {"cell": {"a": 6.803, "b": 6.827, "c": 6.912, "alpha": 92.22, "beta": 92.24, "gamma": 94.69}, "sites": [["Fe", "1a", 0, 0, 0], ["Mo", "1a", 0.1038, 0.0653, 0.3643], ["Mo", "1a", 0.2774, 0.7557, 0.4937], ["Mo", "1a", 0.3197, 0.0974, 0.7033], ["Mo", "1a", 0.4033, 0.9306, 0.1725], ["Mo", "1a", 0.4493, 0.2787, 0.3971], ["Mo", "1a", 0.6176, 0.9688, 0.5196], ["Se", "1a", 0.0775, 0.7125, 0.1673], ["Se", "1a", 0.142, 0.385, 0.5722], ["Se", "1a", 0.2626, 0.2576, 0.0616], ["Se", "1a", 0.4834, 0.7863, 0.8128], ["Se", "1a", 0.5843, 0.6473, 0.3105], ["Se", "1a", 0.6495, 0.2993, 0.7138], ["Se", "1a", 0.7441, 0.1383, 0.2049], ["Se", "1a", 0.9772, 0.8782, 0.6648]], "relaxed_in": "r²SCAN", "starting_structure": "a calculated one from the Alexandria database"}, "ground_state": {"method": "r²SCAN", "program": "our DFT code", "energy_above_hull_meV_per_atom": 23, "magnetic_order": "antiferromagnetic"}, "notes_on_the_results": {"notes": ["The remaining notes are on the crystal's structure and ground state.", "Learned potentials relaxed some other structures of this formula and put them higher, and DFT didn't calculate them, so one may still be lower."]}, "run_times": {"this_property": ["Our DFT code, r²SCAN single point with Bader charges (30 atoms, 144 k-points, spin-polarised): 19 min on 16 vCPUs (Intel Xeon)."]}}